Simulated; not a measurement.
{"formula": "NbAu8Al2", "space_group": "C2/m", "property": "plasma frequency and Fermi velocity", "method": {"name": "r²SCAN", "program": "The DFT code and BoltzTraP2 26.3.1", "known_error": "In our tests on 28 metals, its plasma frequencies missed the measured ones by 13% in the median and were mostly too high, most of all in the magnets Fe and FeSn, at 1.7 and 2.6 times the measured."}, "notes": ["BoltzTraP2 interpolated the bands from 2521 irreducible k-points. The sums over the Fermi surface are at 300 K, without spin–orbit coupling. The plasma frequency is Drude's, unscreened. All electrons are taken to have one mean free path λ, which isn't calculated. Correlations that make electrons heavier are left out."], "structure": {"cell": {"a": 18.345, "b": 2.916, "c": 7.302, "beta": 105.22}, "sites": [["Nb", "2a", 0, 0, 0], ["Au", "4i", 0.0977, 0, 0.7401], ["Au", "4i", 0.18, 0, 0.464], ["Au", "4i", 0.3493, 0, 0.9065], ["Au", "4i", 0.4589, 0, 0.6541], ["Al", "4i", 0.2765, 0, 0.2104]], "relaxed_in": "r²SCAN", "starting_structure": "a calculated one from the Alexandria database"}, "values": {"plasma_frequency_eV": 4.4, "rms_fermi_velocity_1e5_m_per_s": 5.62, "resistivity_times_mean_free_path_1e-16_ohm_m2": 15.3, "lowest_plasma_frequency_eV": 3.58, "highest_plasma_frequency_eV": 5.19, "resistivity_times_mean_free_path_along_best_axis_1e-16_ohm_m2": 10.9, "resistivity_times_mean_free_path_along_worst_axis_1e-16_ohm_m2": 21.7}, "ground_state": {"method": "r²SCAN", "program": "dft", "energy_above_hull_meV_per_atom": 93, "magnetic_order": "none"}, "notes_on_the_results": {"notes": ["The plasma frequency is 5.19 eV along b, 4.26 along a and 3.58 normal to the ab plane, with a root mean square of 4.40. On their own k-mesh, these sums have 0.40 states per eV and atom at the Fermi level.", "The resistivity times λ is 10.9 × 10⁻¹⁶ Ω m² along b, 17.0 at 6° from a and 21.7 at 6° from the normal to the ab plane, with a harmonic mean of 15.3."]}, "run_times": {"this_property": ["r²SCAN single point with band energies, 9 runs (11 atoms, 300 k-points): from 11 s (bands at 111 k-points) to 37 s (bands at 840 k-points) on 16 vCPUs, summing to 3.4 min.", "BoltzTraP2, band interpolation and Boltzmann transport, 4 runs (11 atoms, 6 bands): from 4 s (111 irreducible k-points) to 35 s (2,521 irreducible k-points) on 4 vCPUs (AMD EPYC), summing to 51 s.", "Together these used 58 vCPU-minutes."]}}